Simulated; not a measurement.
{"formula": "La3Ag3Ga8", "space_group": "Immm", "property": "plasma frequency and Fermi velocity", "method": {"name": "r²SCAN", "program": "The DFT code and BoltzTraP2 26.3.1", "known_error": "In our tests on 28 metals, its plasma frequencies missed the measured ones by 13% in the median and were mostly too high, most of all in the magnets Fe and FeSn, at 1.7 and 2.6 times the measured."}, "notes": ["BoltzTraP2 interpolated the bands from 12388 irreducible k-points. The sums over the Fermi surface are at 300 K, without spin–orbit coupling. The plasma frequency is Drude's, unscreened. All electrons are taken to have one mean free path λ, which isn't calculated. Correlations that make electrons heavier are left out."], "values": {"plasma_frequency_eV": 2.75, "rms_fermi_velocity_1e5_m_per_s": 5.03, "resistivity_times_mean_free_path_1e-16_ohm_m2": 36.2, "lowest_plasma_frequency_eV": 2.16, "highest_plasma_frequency_eV": 3.01, "resistivity_times_mean_free_path_along_best_axis_1e-16_ohm_m2": 30.2, "resistivity_times_mean_free_path_along_worst_axis_1e-16_ohm_m2": 54.5}, "structure": {"cell": {"a": 4.454, "b": 9.522, "c": 13.519}, "sites": [["La", "2a", 0, 0, 0], ["La", "4i", 0, 0, 0.3016], ["Ag", "2d", 0.5, 0, 0.5], ["Ag", "4h", 0, 0.1977, 0.5], ["Ga", "8l", 0, 0.278, 0.1447], ["Ga", "8l", 0, 0.3658, 0.3405]], "relaxed_in": "r²SCAN", "starting_structure": "a calculated one from the Alexandria database"}, "ground_state": {"method": "r²SCAN", "program": "dft", "energy_above_hull_meV_per_atom": 33, "magnetic_order": "none"}, "notes_on_the_results": {"notes": ["The plasma frequency is 3.01 eV along c, 2.98 along a and 2.16 along b, with a root mean square of 2.75. On their own k-mesh, these sums have 0.23 states per eV and atom at the Fermi level.", "The resistivity times λ is 30.2 × 10⁻¹⁶ Ω m² along c, 31.8 along a and 54.5 along b, with a harmonic mean of 36.2."]}, "run_times": {"this_property": ["r²SCAN single point with band energies, 25 runs (14 atoms, 144 k-points): from 14 s (bands at 54 k-points) to 1.7 min (bands at 1,377 k-points) on 16 vCPUs (AMD EPYC), summing to 28 min.", "BoltzTraP2, band interpolation and Boltzmann transport, 5 runs (14 atoms, 6 bands): from 3 s (54 irreducible k-points) to 33 s (2,236 irreducible k-points) on 4 vCPUs (AMD EPYC), summing to 50 s.", "BoltzTraP2, band interpolation and Boltzmann transport, 2 runs (14 atoms, 6 bands): 2.3 min (5,940 irreducible k-points) and 9.6 min (12,388 irreducible k-points) on 32 vCPUs.", "Together these used 14 vCPU-hours."]}}